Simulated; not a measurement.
{"formula": "Zr6MnTe2", "space_group": "P-62m", "property": "orbital make-up of the electronic states", "method": {"name": "r²SCAN, with Löwdin's projections of the states", "program": "our DFT code", "known_error": "In our tests on 61 crystals, our DFT code and VASP agreed within 0.05 eV on a centre and 1 point on a share nine times in ten, but another choice of orbitals often changes a share by 10 to 60% of itself, and typically moves a centre by 0.1 eV, or by 0.3 for an early metal's d and 0.7 for a metal's p."}, "notes": ["Our DFT code projects the states on free atoms' orbitals, made orthogonal by Löwdin's method, and our own script averages over energy, so counts and shares are approximate.", "A shell's centre is the mean energy of the middle 80% of its filled states, over all its element's atoms, and its marks are the means around their 10% and 90% points. Its count includes its share of the bonds, so a formally empty shell has one too.", "Energies are from the Fermi level, and states are counted down to −12 eV, or −17 for Zr 4d, Te 5s and Te 5p. A shell may have gaps between its marks, so its centre is a mean and needn't be a level. Weight in a distant band can pull a mark far out, and the centre too.", "Densities of states are of both spins, and are converged to about 5%, except beside narrow peaks and in dips. Those at the Fermi level are averaged over about 0.1 eV, so beside a steep edge they take in its tail.", "The rest of the states lies in shells that aren't named, such as most elements' outer s, or in no orbital, as between the atoms. Most metals' empty p shells aren't projected on, so their neighbours' counts and shares take in part of that weight.", "These states are calculated without spin–orbit coupling, which would split Te 5p.", "The remaining notes are on the crystal's structure and ground state.", "r²SCAN can give a metal moments that are too large, or that the real one lacks, and can choose the wrong order."], "structure": {"cell": {"a": 7.752, "c": 3.738}, "sites": [["Zr", "3f", 0.4085, 0, 0], ["Zr", "3g", 0.7588, 0, 0.5], ["Mn", "1a", 0, 0, 0], ["Te", "2d", "1/3", "2/3", 0.5]], "relaxed_in": "r²SCAN", "starting_structure": "a calculated one from the Materials Project"}, "values": {"filled_shells": {"Zr 4d": {"electrons_per_atom": 3.2, "centre_eV": -1.79, "lower_mark_eV": -5.0, "upper_mark_eV": -0.4}, "Mn 3d": {"electrons_per_atom": 5.7, "centre_eV": -2.42, "lower_mark_eV": -3.1, "upper_mark_eV": -0.7}, "Te 5s": {"electrons_per_atom": 1.6, "centre_eV": -13.15, "lower_mark_eV": -13.6, "upper_mark_eV": -11.6}, "Te 5p": {"electrons_per_atom": 4.2, "centre_eV": -5.11, "lower_mark_eV": -6.3, "upper_mark_eV": -3.0}}, "states_at_the_fermi_level_per_eV_per_atom": 0.59, "mean_states_per_eV_per_atom_in_ranges_from_the_fermi_level": {"−1.5 to 0 eV": 0.93, "−0.3 to 0 eV": 0.76, "0 to 0.3 eV": 0.56, "0 to 1.5 eV": 0.86}, "shares_at_the_fermi_level_percent": {"Zr 4d": 79, "Mn 3d": 11, "Te 5p": 2, "the rest": 8}, "states_at_the_fermi_level_per_eV_per_atom_of_its_element": {"Zr 4d": 0.7, "Mn 3d": 0.56, "Te 5s": 0.007, "Te 5p": 0.048}}, "ground_state": {"method": "r²SCAN", "program": "our DFT code", "energy_above_hull_meV_per_atom": 0, "magnetic_order": "ferromagnetic"}, "notes_on_the_results": {"notes": ["Within 1.5 eV of the Fermi level the density of states, per eV and atom and averaged over about 0.1 eV, is highest (1.29) at +1.40 eV. Within 1.5 eV of the Fermi level it is lowest (0.55) at +0.15 eV."]}, "run_times": {"this_property": ["Our DFT code, r²SCAN single point with density of states (9 atoms, 360 k-points, 1,800-point k-mesh for the density of states, spin-polarised): 72 s on 16 vCPUs (AMD EPYC)."]}}